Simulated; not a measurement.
{"formula": "KAsSe2", "space_group": "Cc", "property": "an insulator's gap by GW with its levels iterated, and r²SCAN's screening held", "method": {"name": "evGW₀, starting from the crystal as relaxed in r²SCAN+rVV10", "program": "VASP 6.6.1; our DFT code", "as_run": ["evGW₀, by VASP on top of our DFT code's G₀W₀, on the structure that r²SCAN+rVV10 relaxed in our DFT code, without spin–orbit coupling or phonons. The levels in G are iterated, while the orbitals and the screening stay r²SCAN's."], "by_quantity": ["band gap, least direct gap: evGW₀"], "in_general": "The quasiparticle levels are put back into the Green's function until they reproduce themselves, while the orbitals and the screening stay r²SCAN's. That suits s and p semiconductors, and fails where r²SCAN's bands are poor. Spin–orbit coupling and phonons are left out. On nine simple solids it missed measured gaps, with phonons' effect removed, by 0.1 eV on average and 0.4 at worst. Our DFT code calculates the first step and VASP the further cycles. Our own scripts extrapolate the first step in plane waves and k-points, add the cycles' change, and interpolate onto denser bands.", "caveats": ["It is sometimes given in P1, a subgroup of this structure's Cc."]}, "notes": ["evGW₀, by VASP on top of our DFT code's G₀W₀, on the structure that r²SCAN+rVV10 relaxed in our DFT code, without spin–orbit coupling or phonons. The levels in G are iterated, while the orbitals and the screening stay r²SCAN's."], "values": {"band_gap_by_evGW₀_in_eV": 3.03, "least_direct_gap_by_evGW₀_in_eV": 3.11}, "structure": {"cell": {"a": 7.72, "b": 10.449, "c": 12.673, "beta": 108.74}, "sites": [["K", "4a", 0, 0.028, 0], ["K", "4a", 0.0606, 0.2808, 0.7653], ["As", "4a", 0.014, 0.4275, 0.4419], ["As", "4a", 0.0683, 0.3412, 0.173], ["Se", "4a", 0.3057, 0.4881, 0.2085], ["Se", "4a", 0.3557, 0.2259, 0.004], ["Se", "4a", 0.3409, 0.0529, 0.7416], ["Se", "4a", 0.3773, 0.1285, 0.4764]], "relaxed_in": "r²SCAN+rVV10", "starting_structure": "a calculated one from the Materials Project"}, "notes_on_the_results": {"notes": ["Band gap by evGW₀: 3.03 eV, indirect, from a point near k = (0, 0.35, 0) to a point near k = (0.05, 1, −0.21). The least direct gap is 3.11 eV, at a point near k = (0.05, 1, −0.23). Here k is in the reciprocal axes of the conventional cell.", "Between the two edge states r²SCAN gives a gap of 1.79 eV, one step of GW from it gives 2.84 and evGW₀ gives 3.03.", "One step keeps only the share Z of the correction, 0.75 at the top and 0.78 at the bottom, and iterating the levels restores part of the rest.", "Convergence: the first step is our DFT code's, extrapolated in its k-mesh and basis, with a remainder that is fitted to higher cutoffs in small cells. What the cycles add to it is VASP's, on 4 k-points with the screening cut off at 100 eV. The numerical error is about ±0.08 eV, its largest part from the first step's extrapolations."], "on_the_method": {"caveats": ["The numerical error is about ±0.08 eV, its largest part from the first step's extrapolations."], "uncertainty_of_the_calculation": {"band gap": "0.08 eV"}}}, "run_times": {"this_calculation": ["Our DFT code, G₀W₀@r²SCAN quasiparticle energies with their ground state, 3 runs (16 atoms): from 27 s (2 k-points, 1,211 bands, 100 eV screening cutoff) to 41 s (2 k-points, 1,295 bands, 105 eV screening cutoff) on 4 vCPUs (AMD EPYC), summing to 1.8 min.", "Our DFT code, G₀W₀@r²SCAN quasiparticle energies with their ground state, 2 runs (16 atoms): 55 s (2 k-points, 2,441 bands, 165 eV screening cutoff) and 2.0 min (12 k-points, 1,211 bands, 100 eV screening cutoff) on 16 vCPUs.", "Our DFT code, G₀W₀@r²SCAN quasiparticle energies with their ground state (16 atoms, 2 k-points, 4,720 bands, 260 eV screening cutoff): 2.0 min on 60 vCPUs (AMD EPYC).", "Our DFT code, r²SCAN+rVV10 single point with band energies (16 atoms, 24 k-points, bands at 4 k-points): 32 s on 4 vCPUs (Intel Xeon)."]}}